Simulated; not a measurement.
{"formula": "Mn2O2Se", "space_group": "I4/mmm", "property": "Bader charges", "method": {"name": "r²SCAN, with Bader's analysis of the density", "program": "our DFT code", "known_error": "In our tests on over 100 crystals, our DFT code's and VASP's mean charges of an element differed by 0.01 e in the median, and by about 0.3 e at most, in perchlorates, where our DFT code's match a calculation with all the electrons."}, "notes": ["A Bader charge is not an oxidation state: in a salt it's usually smaller, and in an alloy it also counts how the atoms share the space.", "Our own script averages the atoms' charges, and gives any maximum of the density on a bond between two like atoms of a non-metal or metalloid to those atoms.", "Electrons between the atoms, as in an electride, count as an atom's unless the density has a maximum there.", "The remaining notes are on the crystal's structure and ground state.", "Without a U, r²SCAN can turn an insulating oxide or halide with moments into a metal.", "r²SCAN can give a metal moments that are too large, or that the real one lacks, and can choose the wrong order.", "r²SCAN's large moments on Mn made several metals' volumes over 5% too large in our tests."], "caution": "The crystal's structure or ground state is in some doubt; see the notes after the results.", "structure": {"cell": {"a": 2.89, "c": 16.137}, "sites": [["Mn", "4e", 0, 0, 0.1692], ["O", "4e", 0, 0, 0.3172], ["Se", "2a", 0, 0, 0]], "relaxed_in": "r²SCAN", "starting_structure": "a calculated one from the Alexandria database"}, "values": {"mean_charges_e": {"Mn": 1.53, "O": -1.35, "Se": -0.38}, "mean_basin_volumes_Å3": {"Mn": 9.4, "O": 11.9, "Se": 24.9}}, "ground_state": {"method": "r²SCAN", "program": "our DFT code", "energy_above_hull_meV_per_atom": 116, "magnetic_order": "antiferromagnetic"}, "notes_on_the_results": {"notes": ["The remaining notes are on the crystal's structure and ground state.", "The crystal's relaxation began in space group P-3m1 with 5 atoms in the primitive cell, and didn't keep that symmetry, though it ended within 0.03 Å of some that it had lacked.", "The pattern of the opposed spins is in doubt, since the order that was lowest in rougher runs seems to lack a change of structure by which the ground state gained.", "Against the structure on which the magnetic orders were first compared, the lowest one's relaxation strains the crystal by up to 40.3% and shifts atoms by up to 0.95 Å."]}, "run_times": {"this_property": ["Our DFT code, r²SCAN single point with Bader charges (10 atoms, 630 k-points, spin-polarised): 22 s on 16 vCPUs (Intel Xeon)."]}}